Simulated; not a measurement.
{"formula": "Li3AlF6", "space_group": "Pna2_1", "property": "electronic permittivity and Born charges", "method": {"name": "HSE06 perturbation theory, with the ions held, on the structure from r²SCAN", "program": "dft", "known_error": "In our tests of HSE06 on 19 crystals without moments, the electronic permittivity was typically 2% from the measured one, and at worst 35% too low."}, "notes": ["The indices and the reflectance, at normal incidence, hold well below the gap and above the vibrations, and the polarisability is by Clausius and Mossotti's relation. A single permittivity is a mean over directions, and the single index and the reflectance follow from the mean electronic permittivity. The principal indices are listed lowest first, and the birefringence is their spread.", "Tensors have x along a and y in the plane of a and b, and a Born tensor is that of the atom at its site's listed position, with a row for each direction of the field. An element's sites are numbered in the structure's order.", "The structure's stability wasn't tested in HSE06.", "The remaining notes are on the crystal's structure and ground state.", "The gap of a halide in r²SCAN is typically 25 to 35% too narrow, by our tests."], "structure": {"cell": {"a": 9.433, "b": 8.188, "c": 4.853}, "sites": [["Li", "4a", 0.1041, 0.0474, 0], ["Li", "4a", 0.1253, 0.6452, 0.4892], ["Li", "4a", 0.1464, 0.4517, 0.994], ["Al", "4a", 0.1285, 0.2597, 0.496], ["F", "4a", 0.0127, 0.4101, 0.6645], ["F", "4a", 0.0241, 0.257, 0.1847], ["F", "4a", 0.0279, 0.0971, 0.6445], ["F", "4a", 0.2255, 0.4334, 0.356], ["F", "4a", 0.237, 0.2659, 0.8009], ["F", "4a", 0.2458, 0.1173, 0.3221]], "relaxed_in": "r²SCAN", "starting_structure": "a calculated one from the Materials Project"}, "values": {"electronic_permittivity": 1.91, "refractive_index": 1.38, "principal_refractive_indices": [1.375, 1.381, 1.385], "birefringence": 0.009, "reflectance_below_the_gap": 0.026, "electronic_polarisability_Å3_per_formula_unit": 5.19, "electronic_permittivity_tensor": [[1.89, 0, 0], [0, 1.91, 0], [0, 0, 1.92]], "born_charges_e": [{"site": "Li1", "mean": 1.07, "tensor": [[1.06, 0.02, -0.02], [0.01, 1.09, 0], [0, 0.01, 1.07]]}, {"site": "Li2", "mean": 1.08, "tensor": [[1.13, 0.01, 0.01], [0.01, 1.03, 0.01], [-0.01, 0, 1.09]]}, {"site": "Li3", "mean": 1.06, "tensor": [[1.0, 0.02, -0.03], [0.01, 1.07, 0], [-0.01, 0.01, 1.11]]}, {"site": "Al", "mean": 2.79, "tensor": [[2.68, -0.05, -0.02], [-0.05, 2.82, -0.01], [-0.01, 0.03, 2.86]]}, {"site": "F1", "mean": -1.02, "tensor": [[-1.03, 0.18, 0.09], [0.18, -1.03, -0.07], [0.1, -0.08, -1.0]]}, {"site": "F2", "mean": -1.0, "tensor": [[-0.96, 0.05, -0.18], [0.04, -0.91, 0.02], [-0.17, 0.02, -1.13]]}, {"site": "F3", "mean": -0.98, "tensor": [[-0.95, -0.21, 0.01], [-0.21, -1.06, 0.11], [0.02, 0.11, -0.94]]}, {"site": "F4", "mean": -1.0, "tensor": [[-0.95, -0.16, 0.01], [-0.17, -1.11, 0.07], [0.02, 0.08, -0.94]]}, {"site": "F5", "mean": -1.0, "tensor": [[-0.97, 0.08, -0.17], [0.08, -0.91, 0.02], [-0.17, 0.01, -1.11]]}, {"site": "F6", "mean": -1.0, "tensor": [[-1.01, 0.23, 0.1], [0.23, -0.99, -0.11], [0.09, -0.11, -1.0]]}]}, "measured": ["Measured: refractive index 1.3714."], "ground_state": {"method": "r²SCAN", "program": "dft", "energy_above_hull_meV_per_atom": 0, "magnetic_order": "none"}, "run_times": {"this_property": ["HSE06 single point (40 atoms, 12 k-points): 51 s on 16 vCPUs (Intel Xeon).", "HSE06 DFPT permittivity and Born charges with their ground state (40 atoms, 12 k-points, further k-points of its own for the field's response): 2.9 min on 16 vCPUs (Intel Xeon).", "Together these used 60 vCPU-minutes."]}}